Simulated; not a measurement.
{"material": "amorphous SiO₂/largely crystalline HfO₂ with an oxide layer of 75% Zr and 25% Mg", "family": "dipole layers between amorphous silica and largely crystalline hafnia", "design": {"dopant": "Mg", "codopant": "Zr", "share": 75}, "added_cations_1e14_per_cm2": {"Mg": 1.81, "Zr": 5.44}, "method": "Learned potentials made this structure. NEP89 quenched the two films, and PET-MAD relaxed them, and then, with every mass set to 25 u, melted the middle of the stack at 5000 K, held it at 3200 K for 4.5 ps, cooled it to 1400 K in 9 ps and then to 100 K, and relaxed it. r²SCAN at 500 eV (PAW, Γ point, dipole correction) then relaxed it for up to 12 steps, towards 0.12 eV/Å. Atoms tagged 0 stayed where the potentials put them, and those tagged 2 moved as one body. The undoped stacks' and crystalline oxides' values were calculated beforehand in the DFT code, with the same PAW files. A threshold shift is the vacuum step of a blank, which is the same stack with a layer of HfO₂, less this stack's.", "check_against_measurements": "This method missed its check: for six elements, differences between mean shifts were 0.32 V off, where 0.25 was allowed and predicting no change gives 0.44. That supports a large change's direction, and not its size. The other quantities are unchecked. No measured shift was compared for Zr.", "limits": "There is no silicon channel, gate metal or fixed charge, and the layer was put at the interface by hand. The potentials have no explicit long-range electrostatics. PET-MAD's energies favour large dipoles more than r²SCAN's do, so it probably exaggerates differences between layers. The slab's free faces can set its gap. The melt's height is fixed by an assumed volume for each oxide, which the added thickness mostly repeats.", "note": "This is one small glass. Its step scatters from glass to glass by 0.6 to 1.2 V, depending on the layer, so only the mean of many is a prediction. A state's shares are as the DFT code divides it among the atoms, and another division would give other shares.", "zero_of_the_shifts": "The blank only adds HfO₂ to HfO₂, which should shift nothing, yet its vacuum step lies 0.26 ± 0.05 V from that of the stack with no layer, for an unknown cause. So the zero of these shifts is unsure by about that much, and those from the blank were mostly more negative than the measured ones. This layer's mean shift is negative from the blank and positive from the stack with no layer, so the calculation doesn't show which way it moves a threshold.", "threshold_shift_of_all_cells_V": {"mean": -0.092, "standard_error": 0.061, "cells": 128, "mean_from_the_stack_with_no_layer": 0.173}, "r2SCAN": {"vacuum_step_hafnia_less_silica_eV": -1.941, "slab_gap_eV": 2.812, "highest_filled_state_shares": {"O": 0.94, "Si": 0.05, "Hf": 0.0, "Mg": 0.01, "Zr": 0.0}, "lowest_empty_state_shares": {"O": 0.37, "Si": 0.0, "Hf": 0.19, "Mg": 0.0, "Zr": 0.44}, "threshold_shift_V": 1.167, "largest_force_left_eV_per_angstrom": 0.083, "dopants": {"Mg": {"effective_coordination_number": 3.67, "oxygen_bond_angstrom": 1.978, "share_of_its_oxygens_on_Si": 0.5, "share_of_its_oxygens_on_Hf": 0.62}, "Zr": {"effective_coordination_number": 5.58, "oxygen_bond_angstrom": 2.1, "share_of_its_oxygens_on_Si": 0.33, "share_of_its_oxygens_on_Hf": 0.8}}, "Si_O_Si_bridges": 40, "oxygens_on_one_Si": 16, "O_O_bonds": 0}, "structure_from_the_learned_potentials": {"cell_angstrom": [10.5, 10.5, 29.0], "elements": "O O O O O O Si O O O O Si O Si O O O O O O Si Si O O O Si O O Si Si O O Si O O O Si Si O O O Si O Si O Si O O O O O Si Si Si O O Si Si O Si O Si O Si O O O Si O O O Si O O O Hf O O O Hf Hf Hf O O O Hf Hf O O O O O O O O O O O Hf O O Hf O Hf O Hf O O Hf Hf O O Hf O O Hf Hf Hf O O O O O Hf Hf Hf O O O O O O Hf O O O Hf Hf O O Hf Hf O O O O O O Mg O Mg Zr O O Zr Zr O Zr Zr O O O Zr O O O", "tags": "1000110101101101010001000110101111010011010010111001100011011011001000101211222212112122121222211111122121122121211221122221211112122112111222121111111111111111111111", "positions_angstrom": [[7.704, 4.466, 12.949], [0.661, 9.747, 8.238], [6.392, 0.08, 5.973], [7.056, 6.276, 7.863], [5.192, 4.094, 12.326], [6.758, 4.542, 10.087], [3.548, 4.322, 8.485], [9.4, 1.865, 11.995], [1.014, 5.761, 5.615], [2.143, 8.925, 10.475], [3.601, 5.302, 16.332], [2.032, 4.522, 5.914], [2.128, 6.514, 11.737], [6.935, 9.561, 9.991], [0.21, 8.219, 6.12], [8.813, 2.347, 9.561], [8.786, 9.761, 6.963], [3.39, 5.305, 9.761], [6.623, 9.384, 8.388], [3.448, 2.837, 9.132], [7.683, 5.137, 8.794], [2.242, 8.527, 16.568], [4.848, 4.446, 7.516], [6.923, 8.059, 6.038], [3.56, 4.6, 5.262], [10.281, 6.168, 9.563], [2.247, 3.704, 11.624], [0.083, 6.417, 8.027], [1.64, 10.13, 9.514], [8.781, 2.547, 7.988], [7.302, 8.129, 10.569], [7.709, 0.655, 16.12], [1.297, 7.892, 11.354], [4.202, 1.476, 12.011], [0.452, 0.403, 5.86], [9.516, 3.514, 14.65], [10.4, 6.648, 6.416], [6.131, 1.59, 6.541], [0.737, 4.966, 10.112], [8.834, 7.202, 12.473], [1.228, 3.154, 5.465], [8.169, 4.478, 14.53], [7.602, 1.926, 7.1], [0.953, 1.858, 6.426], [0.098, 7.5, 10.365], [5.069, 4.354, 5.909], [8.766, 5.82, 9.78], [6.267, 0.779, 13.454], [5.707, 10.214, 10.828], [2.431, 1.623, 7.036], [10.278, 2.245, 7.48], [8.292, 1.538, 10.85], [5.734, 0.911, 11.963], [3.51, 1.493, 8.228], [5.62, 2.829, 5.589], [5.017, 1.381, 7.694], [7.268, 7.633, 12.131], [6.56, 4.786, 11.762], [8.871, 6.285, 5.93], [2.182, 5.141, 10.845], [1.008, 0.795, 10.447], [7.275, 6.494, 6.271], [6.305, 6.347, 11.987], [9.901, 7.888, 13.454], [2.263, 4.556, 7.526], [8.531, 4.134, 7.856], [8.242, 0.005, 10.315], [10.399, 9.663, 6.793], [6.222, 5.468, 5.516], [3.064, 0.186, 9.037], [0.62, 8.606, 12.633], [7.186, 9.444, 6.852], [6.772, 8.629, 13.226], [4.003, 10.212, 23.725], [2.814, 7.582, 17.826], [9.215, 7.98, 19.52], [9.24, 2.565, 21.724], [7.5, 7.772, 23.68], [7.505, 10.214, 23.728], [5.751, 3.813, 23.308], [9.22, 2.564, 19.628], [7.502, 1.154, 22.203], [6.802, 1.995, 11.256], [7.433, 1.336, 19.928], [4.001, 2.519, 23.675], [0.83, 2.12, 11.829], [4.006, 6.399, 22.202], [9.252, 0.035, 21.914], [0.148, 6.798, 14.412], [4.0, 4.962, 23.733], [0.668, 9.027, 16.629], [2.246, 2.559, 21.723], [0.506, 4.959, 23.738], [9.248, 7.813, 21.722], [5.754, 0.036, 21.911], [2.255, 4.228, 14.143], [0.73, 6.543, 16.813], [0.562, 9.211, 19.293], [2.228, 3.013, 19.68], [9.126, 6.431, 18.081], [2.183, 4.846, 18.684], [5.755, 9.064, 23.3], [5.748, 2.562, 21.72], [0.276, 5.036, 18.075], [7.501, 4.964, 23.737], [9.549, 7.505, 16.161], [7.211, 3.474, 15.473], [0.496, 2.517, 23.678], [9.25, 3.814, 23.312], [5.69, 8.114, 19.605], [5.754, 5.283, 21.918], [4.045, 1.45, 20.062], [7.502, 6.402, 22.208], [3.982, 6.737, 20.054], [3.906, 2.47, 15.183], [2.256, 9.061, 23.301], [0.506, 6.396, 22.205], [1.884, 2.605, 15.416], [0.272, 3.862, 19.772], [2.262, 7.808, 21.716], [7.495, 2.52, 23.681], [4.01, 7.77, 23.673], [9.254, 5.286, 21.926], [2.169, 7.972, 19.682], [4.002, 1.15, 22.2], [7.477, 10.473, 18.132], [0.486, 6.719, 19.996], [7.536, 6.634, 20.063], [0.547, 1.39, 19.992], [0.511, 7.767, 23.672], [8.717, 8.877, 17.612], [2.254, 5.281, 21.915], [9.253, 9.065, 23.306], [1.716, 1.779, 13.515], [8.341, 5.878, 15.42], [0.504, 10.208, 23.731], [5.752, 2.79, 19.584], [4.096, 0.273, 18.387], [7.496, 3.912, 19.846], [2.25, 0.033, 21.912], [0.501, 1.149, 22.205], [2.252, 3.812, 23.308], [2.678, 7.792, 15.23], [5.755, 7.811, 21.716], [5.681, 9.506, 18.029], [9.297, 1.141, 18.118], [9.026, 3.731, 17.774], [5.77, 4.143, 17.865], [7.367, 10.005, 14.358], [2.807, 10.026, 17.02], [5.532, 2.87, 16.243], [7.4, 5.328, 18.418], [0.353, 1.379, 16.094], [1.038, 4.074, 16.46], [8.942, 2.279, 16.152], [4.079, 5.498, 18.211], [9.158, 8.821, 14.592], [1.961, 5.856, 15.272], [3.778, 3.034, 13.102], [5.849, 6.708, 18.16], [5.649, 1.566, 17.889], [2.334, 1.753, 18.037], [0.725, 0.323, 17.894], [7.528, 9.161, 19.802], [3.829, 9.293, 19.747], [4.107, 3.939, 19.755]]}, "structure_after_r2SCAN": {"cell_angstrom": [10.5, 10.5, 29.0], "elements": "O O O O O O Si O O O O Si O Si O O O O O O Si Si O O O Si O O Si Si O O Si O O O Si Si O O O Si O Si O Si O O O O O Si Si Si O O Si Si O Si O Si O Si O O O Si O O O Si O O O Hf O O O Hf Hf Hf O O O Hf Hf O O O O O O O O O O O Hf O O Hf O Hf O Hf O O Hf Hf O O Hf O O Hf Hf Hf O O O O O Hf Hf Hf O O O O O O Hf O O O Hf Hf O O Hf Hf O O O O O O Mg O Mg Zr O O Zr Zr O Zr Zr O O O Zr O O O", "tags": "1000110101101101010001000110101111010011010010111001100011011011001000101211222212112122121222211111122121122121211221122221211112122112111222121111111111111111111111", "positions_angstrom": [[7.635, 4.301, 12.768], [0.661, 9.747, 8.238], [6.392, 0.08, 5.973], [7.056, 6.276, 7.863], [5.106, 3.933, 12.22], [6.708, 4.468, 9.991], [3.548, 4.322, 8.485], [9.28, 1.731, 11.997], [1.014, 5.761, 5.615], [2.105, 8.933, 10.502], [3.393, 5.032, 16.081], [2.032, 4.522, 5.914], [2.071, 6.461, 11.734], [6.874, 9.464, 9.978], [0.21, 8.219, 6.12], [8.786, 2.248, 9.55], [8.786, 9.761, 6.963], [3.369, 5.308, 9.76], [6.623, 9.384, 8.388], [3.448, 2.837, 9.132], [7.683, 5.137, 8.794], [2.102, 8.259, 16.281], [4.848, 4.446, 7.516], [6.923, 8.059, 6.038], [3.56, 4.6, 5.262], [10.256, 6.143, 9.547], [2.186, 3.635, 11.534], [0.083, 6.417, 8.027], [1.636, 10.13, 9.506], [8.781, 2.547, 7.988], [7.141, 7.991, 10.489], [7.515, 0.439, 15.92], [1.271, 7.864, 11.347], [4.082, 1.343, 11.844], [0.452, 0.403, 5.86], [9.417, 3.32, 14.458], [10.4, 6.648, 6.416], [6.131, 1.59, 6.541], [0.699, 4.93, 10.08], [8.68, 7.109, 12.33], [1.228, 3.154, 5.465], [8.053, 4.244, 14.344], [7.602, 1.926, 7.1], [0.953, 1.858, 6.426], [0.086, 7.47, 10.346], [5.069, 4.354, 5.909], [8.746, 5.791, 9.806], [6.128, 0.692, 13.356], [5.618, 10.096, 10.768], [2.431, 1.623, 7.036], [10.278, 2.245, 7.48], [8.211, 1.429, 10.816], [5.622, 0.816, 11.853], [3.51, 1.493, 8.228], [5.62, 2.829, 5.589], [5.017, 1.381, 7.694], [7.094, 7.492, 12.04], [6.454, 4.646, 11.644], [8.871, 6.285, 5.93], [2.142, 5.1, 10.812], [0.943, 0.809, 10.381], [7.275, 6.494, 6.271], [6.163, 6.189, 11.924], [9.755, 7.765, 13.307], [2.263, 4.556, 7.526], [8.531, 4.134, 7.856], [8.185, -0.129, 10.367], [10.399, 9.663, 6.793], [6.222, 5.468, 5.516], [3.064, 0.186, 9.037], [0.509, 8.535, 12.606], [7.186, 9.444, 6.852], [6.555, 8.464, 13.135], [3.818, 9.878, 23.434], [2.667, 7.314, 17.538], [9.03, 7.686, 19.269], [9.054, 2.232, 21.433], [7.314, 7.438, 23.389], [7.32, 9.881, 23.437], [5.565, 3.479, 23.017], [9.05, 2.276, 19.35], [7.316, 0.821, 21.912], [6.701, 1.888, 11.143], [7.262, 1.026, 19.661], [3.815, 2.186, 23.384], [0.685, 2.104, 11.758], [3.82, 6.066, 21.911], [9.067, -0.298, 21.623], [-0.056, 6.587, 14.207], [3.814, 4.629, 23.442], [0.526, 8.75, 16.383], [2.06, 2.225, 21.431], [0.32, 4.625, 23.446], [9.062, 7.479, 21.431], [5.569, -0.297, 21.619], [2.074, 3.948, 13.993], [0.548, 6.273, 16.596], [0.39, 8.888, 19.03], [2.061, 2.703, 19.4], [8.946, 6.156, 17.848], [2.022, 4.569, 18.466], [5.569, 8.731, 23.009], [5.563, 2.229, 21.428], [0.114, 4.772, 17.866], [7.315, 4.63, 23.446], [9.368, 7.242, 15.961], [7.105, 3.199, 15.236], [0.31, 2.183, 23.387], [9.064, 3.48, 23.021], [5.512, 7.786, 19.317], [5.568, 4.95, 21.627], [3.85, 1.135, 19.777], [7.317, 6.069, 21.916], [3.812, 6.42, 19.768], [3.789, 2.224, 14.998], [2.07, 8.728, 23.009], [0.321, 6.063, 21.914], [1.772, 2.328, 15.268], [0.108, 3.541, 19.526], [2.076, 7.475, 21.424], [7.309, 2.187, 23.389], [3.824, 7.436, 23.382], [9.068, 4.953, 21.634], [1.99, 7.646, 19.391], [3.816, 0.817, 21.909], [7.3, 10.196, 17.903], [0.304, 6.387, 19.717], [7.335, 6.315, 19.78], [0.384, 1.071, 19.705], [0.325, 7.434, 23.381], [8.563, 8.621, 17.388], [2.068, 4.947, 21.624], [9.068, 8.732, 23.014], [1.603, 1.562, 13.349], [8.151, 5.612, 15.284], [0.318, 9.874, 23.44], [5.578, 2.487, 19.305], [3.93, -0.049, 18.113], [7.314, 3.606, 19.557], [2.065, -0.301, 21.62], [0.316, 0.815, 21.914], [2.066, 3.479, 23.017], [2.499, 7.509, 14.943], [5.569, 7.478, 21.424], [5.521, 9.195, 17.779], [9.133, 0.859, 17.855], [8.866, 3.454, 17.527], [5.598, 3.817, 17.575], [7.183, 9.844, 14.217], [2.667, 9.757, 16.707], [5.473, 2.458, 15.969], [7.224, 5.018, 18.105], [0.193, 1.086, 15.837], [0.864, 3.78, 16.283], [8.821, 2.021, 15.905], [3.918, 5.175, 17.928], [8.98, 8.636, 14.464], [1.752, 5.597, 15.047], [3.678, 2.865, 12.962], [5.679, 6.398, 17.866], [5.49, 1.236, 17.639], [2.164, 1.474, 17.725], [0.55, 0.021, 17.608], [7.342, 8.852, 19.559], [3.635, 8.979, 19.464], [3.94, 3.621, 19.482]]}, "run_times": ["melt and quench of 2 cells with the learned potential PET-MAD, 64 runs (166 atoms): 2,265 to 5,915 s each on 4 vCPUs (AMD EPYC, Intel Xeon).", "r²SCAN relaxation, 128 runs (166 atoms): 116 to 1,186 s each on 16 vCPUs (AMD EPYC, Intel Xeon).", "HSE06 single point, 4 runs (166 atoms): 663 to 795 s each on 16 vCPUs (AMD EPYC, Intel Xeon)."]}